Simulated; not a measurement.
{"formula": "CsCoRhSe3", "space_group": "P2_1/m", "property": "magnetic ordering temperature, exchange couplings and magnons", "method": {"name": "r²SCAN linear response, with a classical Monte Carlo", "program": "The DFT code and UppASD 6.0.2"}, "notes": ["These values belong to the calculated collinear order, which may well not be the real one, and another order would have others.", "The spins are turned slightly, with all the electrons free to relax, and the energy is mapped on E = −Σ J e·e over pairs of unit vectors, so a positive J favours parallel spins.", "The model leaves out anisotropy, which can hold a collinear order against a small gain.", "The Curie–Weiss temperature is much rougher than an ordering temperature, and can have the wrong sign where couplings compete.", "A coupling's neighbours are the number of such pairs that an atom of its first site has, on average.", "With the same couplings, quantum spins S would have mean-field and Curie–Weiss temperatures (S + 1)/S times as large as these classical ones.", "An element's sites are numbered as they come in the structure.", "The remaining notes are on the crystal's structure and ground state.", "r²SCAN's large moments can open a gap in a chalcogenide or pnictide of Fe, Co or Ni that is really a metal, as FeSe is, though a real gap may also be over twice as wide.", "r²SCAN+rVV10 can choose the wrong magnetic order, or give one to a crystal that really has none."], "caution": "Some of these results are doubtful; see the notes after them.", "structure": {"cell": {"a": 8.839, "b": 3.797, "c": 9.817, "beta": 115.37}, "sites": [["Cs", "2e", 0.017, 0.25, 0.2633], ["Co", "2e", 0.5186, 0.25, 0.6016], ["Rh", "2e", 0.4773, 0.25, 0.1526], ["Se", "2e", 0.3542, 0.25, 0.8749], ["Se", "2e", 0.6643, 0.25, 0.4384], ["Se", "2e", 0.7208, 0.25, 0.854]], "relaxed_in": "r²SCAN+rVV10", "starting_structure": "a calculated one from the Alexandria database"}, "values": {"neel_temperature_K": null, "mean_field_temperature_K": null, "curie_weiss_temperature_K": -64, "model_keeps_the_order": false, "magnon_bandwidth_meV": null, "mean_spins_with_what_they_induce_μB": {"Co": 2.7}, "chief_couplings": [{"pair": "Co–Co", "distance_Å": 2.67, "neighbours": 1, "spins": "parallel", "J_meV": 33.7}, {"pair": "Co–Co", "distance_Å": 2.67, "neighbours": 1, "spins": "opposed", "J_meV": -31.4}, {"pair": "Co–Co", "distance_Å": 3.8, "neighbours": 2, "spins": "opposed", "J_meV": -8.9}, {"pair": "Co–Co", "distance_Å": 6.0, "neighbours": 1, "spins": "parallel", "J_meV": 2.6}, {"pair": "Co–Co", "distance_Å": 6.0, "neighbours": 1, "spins": "opposed", "J_meV": -2.0}, {"pair": "Co–Co", "distance_Å": 9.72, "neighbours": 2, "spins": "half opposed", "J_meV": -0.1}, {"pair": "Co–Co", "distance_Å": 9.8, "neighbours": 1, "spins": "opposed", "J_meV": -0.48}, {"pair": "Co–Co", "distance_Å": 9.8, "neighbours": 1, "spins": "parallel", "J_meV": -0.08}]}, "ground_state": {"method": "r²SCAN+rVV10", "program": "dft", "energy_above_hull_meV_per_atom": 12, "magnetic_order": "antiferromagnetic"}, "notes_on_the_results": {"notes": ["With all its spins parallel, the crystal lies 69 meV per spin above this order in r²SCAN+rVV10, which is far more than in the model. So its spins don't follow the model, and none of these values can be relied on.", "In this calculation it is an insulator. The moment on Se3 (0.15 μB) counts as induced, and not as a spin. Induced moments are by Hirshfeld's partitioning.", "All of one atom's couplings add up to: Co +87.1 meV. In such a sum each counts as positive where it favours this order. The model fades them out between 7 and 14 Å, and each sum is of the faded ones, though the chief couplings are given whole. Pairs that the crystal's symmetry relates have different couplings in this order, which no Heisenberg model on a rigid lattice would give. One cause may be that the order strains the cell, so that the pairs' lengths differ from those listed by up to 0.18 Å. The couplings are therefore averaged for all but the magnons, and then add up to: Co +16.9 meV. In the model, parallel spins lie 17 meV per spin above this order, with the structure held.", "Cooled in UppASD, the model ends in a spiral or canted state, 0.12 meV per spin below this order. That gain is 1.4% of the cooled state's energy. In that state the Co–Co pairs at 2.67 Å that are opposed in this order have a mean cosine of +0.66, and the Co–Co pairs at 2.67 Å that are parallel in this order have a mean cosine of −0.66.", "In a classical Monte Carlo (UppASD) the cooled state orders at 9.3 K, against 66 K in mean field. Since that state isn't the collinear order that was calculated, neither of its temperatures is given as a value. Couplings from small turns may not hold so far from the calculated order, so they suggest only that turning some spins would lower it. Its couplings of over a twentieth of the strongest join the spins only into chains. The Monte Carlo's figure then rests on what little holds the order together, and on the shape of the sample that was simulated, so it isn't given as a value. Whether and where the real crystal orders would also depend on quantum fluctuations and on the anisotropy, which is left out.", "The response is on a k-mesh of 60 points, with a smearing of 0.05 eV.", "The remaining notes are on the crystal's structure and ground state.", "In its magnetic order, a distortion strains the crystal by up to 0.8% and shifts atoms by up to 0.08 Å, which is averaged out in the structure that is given."]}, "run_times": {"this_property": ["r²SCAN single point (24 atoms, 36 k-points, spin-polarised, light settings): 30 s on 16 vCPUs (Intel Xeon).", "r²SCAN single point with exchange couplings (24 atoms, 60 k-points, spin-polarised): 5.2 min on 16 vCPUs (Intel Xeon).", "UppASD, classical Heisenberg Monte Carlo temperature scan with the model's ground state and spin waves (4 spins and 152 couplings per cell, supercells of some thousands of spins): 2.3 min on 2 vCPUs (AMD EPYC).", "Together these used 95 vCPU-minutes."]}}